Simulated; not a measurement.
{"film": "amorphous In–Ga–Zn oxide (In:Ga:Zn = 5:1:6)", "defect": "two H in an oxygen vacancy", "series": "Pairs of H in oxygen vacancies in amorphous In–Ga–Zn oxide (In:Ga:Zn = 5:1:6), from site to site", "method": "Plane-wave PAW DFT in our DFT code, at the one k-point (¼, ¼, ¼) and at the film's own fixed lattice. r²SCAN found the structures, with the middle of a smooth cutoff at 330 eV in the searches and then at 540 eV. HSE06, DD-PBE0 and HISS are single points at those structures, at 510 eV. DD-PBE0 has 1/ε∞ = 0.256 of exact exchange, by the film's calculated ε∞, and HISS is a double range-separated hybrid. An even number of electrons was relaxed without spin, and then tested for a lower magnetic state in r²SCAN, but in the hybrids only at saddles with a narrow gap. \"HSE06, relaxed\" is no single point, but has each structure converged again in HSE06. At each charge DFT relaxed starting structures about the site, and for a full shell that stayed there a learned potential proposed more. The lowest form at the site was taken, which needn't be the lowest in the cell. Where hops were searched, it then settled, step by step, into any lower minimum that it reaches with its electrons kept, either over less than 0.2 eV or, if that minimum is no hop away, by a way no higher than its lowest hop. Values are for the settled form unless they say otherwise. At charge 0 only forms with both H on metals were searched, and others may lie lower. At +2, which was searched less widely, the pair is H₂, or one H on metal with a hydroxyl near it. A formation energy has the Fermi level at the conduction edge, counts O from ½O₂ and H from ½H₂ at rest, and has Kumagai and Oba's correction for a charge's images. A level (q/q′) is the Fermi level at which those charges tie. Levels are counted from the same method's conduction edge in the perfect cell, with its atoms at rest, so a negative one is in the gap and a positive one in the band. That edge is at Γ, from a 2×2×2 mesh. Electrons that spread over more than a quarter of the atoms are the band's, and give no value. Atoms' shares and charges, lengths and harmonic wavenumbers are r²SCAN's. A free energy adds the ideal gas and three modes for each atom that comes or goes, and no other change in the film's vibrations or edges. To see whether the glass itself had relaxed, each full shell's form was undone, with any missing O put back in the best of up to 25 holes. A form one hop away wasn't, and may include such a gain. It's the end of one of the lowest few hops, and others may end lower. In, Ga and Zn count as bonded to O within 2.65, 2.35 and 2.5 Å, and to H within 2.45, 2.2 and 2.25. A bond to O is broken or made if it passes that by 0.15 Å on both sides. Coordinates are in Å from the O, the vacant site, the H or the middle of two H.", "film's_making": "The film is modelled by 7 cubic, periodic and stoichiometric cells of 162 atoms, with no surface and no hydrogen of their own. A learned potential cooled each from a melt, at 10 K/ps from 1,900 to 700 K, at no pressure. 1 more of this film's cells was dropped for beginning to crystallise. r²SCAN relaxed the cells to zero pressure, though a cube keeps a shear stress of about 1 GPa, and aged them: it put a vacancy (neutral, and +2) or a proton at each O, or a hydride beside each metal atom, relaxed, undid that and relaxed again, and kept any form that was over 0.04 eV lower with no O–O or metal–metal bond. A wider search can still find lower ones. A sputtered or ALD film isn't made so, and its structure may differ.", "known_errors": "At 34 sites r²SCAN's search was repeated with twice the effort and another seed. Of their 60 forms, 49 kept their energy within 0.05 eV. Seven came out lower, by up to 0.4 eV (about 30% of r²SCAN's gap), and four higher, by up to 0.75. Forms in five compositions were relaxed again in cells eight times as large, in r²SCAN at the lower cutoff and with no new search. Some bare vacancies then gave their electrons to the band, and fell by 0.4 to 1.5 eV (30% of r²SCAN's gap or more), so the small cell can hold forms that a film wouldn't. They were all three neutral ones whose filled level lay within 0.3 eV of the conduction edge, three of 13 from there to 0.7, and seven of nine at +1 within 0.6, but none of 13 deeper forms. With electrons kept at the defect, 39 levels moved by 0.05 eV (root mean square; 4% of that gap), and 81 formation energies by 0.06, but 20 others, in which more than five atoms move over 0.5 Å, by 0.18 (15%). At the same structures, 16 r²SCAN levels differed in VASP by 0.04 eV, and 40 formation energies by 0.07 (root mean squares; 3 and 5% of the gap). From each method's conduction edge, 29 levels lay on average 0.57 eV higher in r²SCAN than in the RPA with G₀W₀'s edge, and 0.40 higher in HSE06 (19 and 14% of G₀W₀'s gap). DD-PBE0's and HISS's differed from the RPA's by 2 and 5% of it (root mean squares), though their gaps are 17% wider.", "lab_check": "We found no measured thermodynamic level or formation energy of this defect in an amorphous film, so those and their trends with composition are unchecked. HSE06's gap of amorphous InGaZnO₄ is 21% under measured ones, and DD-PBE0's and HISS's are 8 to 9% over.", "cell": {"atoms": "In30 Ga6 Zn36 O90", "side_Å": 12.66, "film's_density_g/cm³": 6.14}, "site": "cell 1, site 137 (InZn3), an O that was chosen at random, apart from its cell's others", "that_O_in_the_perfect_film": {"its_metals_(and_how_many_O_each_has)": "Zn at 1.94 Å (5 O), Zn at 1.97 Å (4 O), Zn at 2.03 Å (5 O), In at 2.10 Å (6 O)", "Bader_charge_e": -1.29, "electron's_potential_energy_over_the_mean_at_O_eV": 0.37, "atoms_within_3.5_Å_xyz": "O 0.00 0.00 0.00; Zn 1.28 1.14 0.91; Zn 1.27 -1.50 0.12; Zn -1.57 0.24 1.27; In -0.51 0.81 -1.87; O 2.02 -0.51 1.74; O -2.44 0.83 -0.87; O -0.56 -1.29 -2.43; O -0.31 1.04 2.60; O 0.21 -3.18 0.16; O 2.45 -1.53 -1.46; O 0.38 2.76 -1.70; O 2.85 1.54 -0.47; O -2.73 -1.35 1.30; O 1.10 3.02 1.33"}, "cell's_gap_eV": {"r²SCAN": 1.02, "HSE06": 2.11, "DD-PBE0": 2.85, "HISS": 3.02, "HSE06, relaxed": 2.17}, "calculated_static_permittivity_in_the_correction": 13.6, "charges": [{"charge": "+2", "starting_structures": "31, of which 1 went to another place or bonding", "hydrogen_is": "one H on metal and a hydroxyl", "hydrogen": [{"nearest_O_Å": 2.549, "its_metals": "Zn at 1.65 Å (4 O), In at 1.89 Å (5 O)", "other_H_Å": 3.427, "Bader_charge_e": -0.46}, {"nearest_O_Å": 1.04, "next_O_Å": 1.45, "between_those_O_Å": 2.47, "nearest_O's_metals": "Zn at 1.96 Å (4 O), Zn at 2.03 Å (5 O), In at 2.25 Å (5 O)", "other_H_Å": 3.427, "Bader_charge_e": 0.62}], "from_the_chosen_site_Å": 2.15, "film's_change": {"furthest_move": "Zn by 1.27 Å", "move_over_0.5_Å": "3 Zn and 3 O", "bonds_broken": "2 In–O and 3 Zn–O", "bonds_made": "4 Zn–O"}, "atoms_within_3.5_Å_xyz": "O -0.14 0.08 -1.62; H -0.88 -0.20 1.45; H 0.88 0.20 -1.45; In -1.73 0.48 -0.10; O 1.18 -1.83 0.27; Zn -0.07 -1.93 -1.35; O 1.63 1.30 1.29; O -1.98 -1.60 -0.54; O -0.95 2.43 0.07; Zn -0.10 0.81 2.50; O 2.23 0.70 -1.27; In 1.12 2.38 -0.57; In 2.81 -0.40 0.41; Zn 0.32 -2.06 1.98; Zn -0.08 1.02 -3.34", "H's_wavenumbers_cm⁻¹": [2277, 1643, 1311, 1225, 986, 564], "formation_energy_eV": {"r²SCAN": 1.45, "HSE06": 1.48, "DD-PBE0": 2.13, "HISS": 2.29, "HSE06, relaxed": 1.57}, "of_which_the_images'_correction_in_r²SCAN_eV": 0.35, "to_add_for_a_free_energy_eV": {"note": "Those two gases can't be in equilibrium together. In H₂, water sets a far lower potential for O, which wasn't calculated."}}, {"charge": "+1", "starting_structures": "2, of which 2 gave electrons to the conduction band", "no_form": "r²SCAN found none here, and the hybrids weren't tried."}, {"charge": "0", "starting_structures": "39", "hydrogen_is": "two H on metals", "hydrogen": [{"nearest_O_Å": 2.444, "its_metals": "Zn at 1.82 Å (4 O), Zn at 1.83 Å (3 O), In at 2.23 Å (5 O)", "other_H_Å": 2.227, "Bader_charge_e": -0.5}, {"nearest_O_Å": 2.657, "its_metals": "Zn at 1.64 Å (4 O), In at 1.85 Å (5 O), Zn at 2.09 Å (3 O)", "other_H_Å": 2.227, "Bader_charge_e": -0.47}], "from_the_chosen_site_Å": 0.44, "film's_change": {"furthest_move": "O by 0.33 Å"}, "atoms_within_3.5_Å_xyz": "H -0.52 -0.75 0.64; H 0.52 0.75 -0.64; Zn 1.12 -1.16 -0.04; Zn 1.28 1.55 0.58; Zn -1.71 0.53 1.17; O 1.94 -0.07 1.48; In -0.48 1.25 -2.11; O -2.26 1.12 -0.87; O -0.34 1.43 2.27; O -0.57 -0.89 -2.56; O 0.19 -2.96 -0.11; O 2.34 -1.15 -1.61; In -1.61 -2.67 0.93; O -2.95 -1.03 1.14", "H's_wavenumbers_cm⁻¹": [1788, 1270, 1117, 872, 628, 546], "formation_energy_eV": {"r²SCAN": 3.89, "HSE06": 3.77, "DD-PBE0": 3.77, "HISS": 4.02, "HSE06, relaxed": 3.76}, "to_add_for_a_free_energy_eV": {"for its H, against 0.05 bar of H₂": {"100 °C": 0.61, "250 °C": 0.86}, "note": "Those two gases can't be in equilibrium together. In H₂, water sets a far lower potential for O, which wasn't calculated."}}], "level_(+2/0)_from_the_conduction_edge_eV": {"r²SCAN": 1.22, "HSE06": 1.14, "DD-PBE0": 0.82, "HISS": 0.86, "HSE06, relaxed": 1.09}, "stable_charge_at_the_conduction_edge,_before_any_hop": {"r²SCAN": "+2", "HSE06": "+2", "DD-PBE0": "+2", "HISS": "+2", "HSE06, relaxed": "+2"}, "those_methods_agree_on_it": true, "formation_energy_of_this_site's_vacancy_with_no_H,_before_any_settling_elsewhere,_by_charge_eV": {"+2": {"r²SCAN": 2.5, "HSE06": 2.72, "DD-PBE0": 3.4, "HISS": 3.87, "HSE06, relaxed": 2.8}, "0": {"r²SCAN": 3.58, "HSE06": 3.37, "DD-PBE0": 3.4, "HISS": 3.78, "HSE06, relaxed": 3.36}}, "energy_of_filling_it_from_H₂,_for_each_H,_with_electrons_at_the_conduction_edge_eV": {"from charge 0 to 0": {"r²SCAN": 0.16, "HSE06": 0.2, "DD-PBE0": 0.19, "HISS": 0.12, "HSE06, relaxed": 0.2}, "from charge +2 to 0": {"r²SCAN": 0.7, "HSE06": 0.52, "DD-PBE0": 0.19, "HISS": 0.08, "HSE06, relaxed": 0.48}}, "notes": ["At charge +2, the film doesn't go back once the defect is undone, but in r²SCAN stays 0.10 eV over where it began."], "note_on_the_runs": "A run of rough relaxations has up to four, with the time of all and the steps of the longest.", "run_times": ["rough r²SCAN relaxations of a search, in our DFT code, 29 runs (162 to 163 atoms): 39 to 685 s each on 8 vCPUs (AMD EPYC, Intel Xeon).", "relaxations with a learned potential, and not DFT, 2 runs (163 atoms): 6 s each on one shared H100.", "r²SCAN relaxation and single point, in our DFT code, 3 runs (162 to 163 atoms): 231 to 252 s each on 8 vCPUs (AMD EPYC).", "single points in HSE06, DD-PBE0, HISS, with the search for lower states, in our DFT code, 3 runs (162 to 163 atoms): 35 to 40 s each on one H200.", "HSE06 relaxation and single point, in our DFT code, 3 runs (162 to 163 atoms): 21 to 28 s each on one H200.", "r²SCAN force constants by finite differences, in our DFT code, 3 runs (162 to 163 atoms): 251 to 702 s each on 8 vCPUs (AMD EPYC).", "the molecule O₂ in each method, in our DFT code (2 atoms): 66 s on one H200.", "the molecule H₂ in each method, in our DFT code (2 atoms): 73 s on one H200.", "r²SCAN relaxation and single point, in our DFT code (162 atoms): 11 s on one H100.", "single points in r²SCAN, HSE06, DD-PBE0, HISS, with the search for lower states, in our DFT code (162 atoms): 117 s on one H200.", "single points in HSE06, with the search for lower states, in our DFT code (162 atoms): 35 s on one H200."]}